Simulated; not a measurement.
{"formula": "AgCu2PS4", "space_group": "I-42m", "property": "piezoelectric response", "method": {"name": "r²SCAN, from the Berry phases and stresses of strained cells, the Born charges and the vibrations at Γ, at 0 K", "program": "dft", "known_error": "In our tests of r²SCAN on three crystals like wurtzite, d₃₃ was 2 to 20% from the measured one, and a soft crystal's coefficients, or those whose electrons' and atoms' parts largely cancel, can be much further off."}, "notes": ["The coefficients are the independent ones of one domain, in Voigt's notation, with x along a and y in the plane of a and b. e is for a held strain, and d for a free crystal. Both change sign in the inverted crystal.", "The remaining notes are on the crystal's structure and ground state.", "r²SCAN puts Cu's and Ag's filled d levels too high, so such a compound's gap is typically 0.6 to 1.1 eV too narrow, and can close."], "structure": {"cell": {"a": 5.503, "c": 9.73}, "sites": [["Ag", "2a", 0, 0, 0], ["Cu", "4d", 0, 0.5, 0.25], ["P", "2b", 0, 0, 0.5], ["S", "8i", 0.2139, 0.2139, 0.3722]], "relaxed_in": "r²SCAN", "starting_structure": "a calculated one from the Alexandria database"}, "values": {"largest_longitudinal_e_C_per_m2": 0.33, "largest_longitudinal_d_pC_per_N": 5.2, "largest_shear_d_pC_per_N": 11.8, "size_of_hydrostatic_d_pC_per_N": 0.0, "largest_longitudinal_g_mV_m_per_N": 57.1, "largest_thickness_coupling_k2_percent": 1.0, "largest_shear_thickness_coupling_k2_percent": 4.6, "largest_clamped_film_e31f_C_per_m2": 0.39, "largest_harvesting_figure_GPa": 1.7, "e_C_per_m2": {"e14": -0.36, "e36": -0.14}, "d_pC_per_N": {"d14": -11.8, "d36": -3.5}, "elastic_constants_GPa": {"C11": 106, "C12": 71.4, "C13": 66.5, "C33": 93.4, "C44": 30.8, "C66": 40.8}}, "ground_state": {"method": "r²SCAN", "program": "dft", "energy_above_hull_meV_per_atom": 0, "magnetic_order": "none"}, "notes_on_the_results": {"notes": ["The longitudinal e is largest in size along (x, y, z) = (0.58, 0.58, 0.58), at −0.33 C/m². Of that, +0.58 comes from the electrons with the atoms held, and −0.91 from the atoms' shifts.", "A plate's most nearly longitudinal thickness vibration has a coupling k² of up to 1.0%, with the plate's normal along (x, y, z) = (0.56, 0.56, 0.61). Along it, the static permittivity with the cell held is 10.0, and the stiffness against stretching is 124 GPa. A shear thickness vibration's k² is up to 4.6%, with the normal along the lattice's [110]. Its motion is along (x, y, z) = (0.00, 0.00, 1.00), with an e of 0.36 C/m² in size and a stiffness at zero field of 30.8 GPa. The static permittivity along that normal is 10.0.", "In a film that its substrate holds in the plane, the transverse coefficient e₃₁,f, which is the charge on its faces for a stretch in the plane, is up to 0.39 C/m² in size, with the film's normal along (x, y, z) = (0.56, 0.56, 0.62). With that normal, e₃₁,f is +0.39 C/m² for a stretch along (x, y, z) = (−0.44, −0.44, 0.79), against +0.26 for one across that. Of the +0.39, −0.54 comes from the electrons with the atoms held, and +0.93 from the atoms' shifts. The harvesting figure e₃₁,f²/ε is up to 1.7 GPa, with the normal along (x, y, z) = (0.56, 0.56, 0.62), where the film's relative permittivity is 10.1.", "In size, the largest longitudinal d is 5.2 pC/N, along (x, y, z) = (0.58, 0.58, 0.58). The largest voltage coefficient g of a plate with electrodes on its faces, which is d over the free crystal's permittivity, both along its normal, is 57.1 mV m/N, along (x, y, z) = (0.57, 0.57, 0.58). The largest shear coefficient of any cut is 11.8 pC/N in size, with the field along a, and the shear in the plane normal to the field. The crystal isn't polar, so an equal pressure on all sides gives no polarisation."]}, "run_times": {"this_property": ["r²SCAN DFPT Γ-point phonons, permittivity and Born charges with their ground state (8 atoms, 5×5×5 k-mesh, further k-points of its own for the field's response): 34 s on 16 vCPUs (AMD EPYC).", "r²SCAN single point with Berry-phase polarisation, 5 runs (8 atoms, 6×6×6 k-mesh): 25 to 44 s each on 4 vCPUs (AMD EPYC), summing to 3.0 min.", "Together these used 21 vCPU-minutes."]}}